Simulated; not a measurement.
{"formula": "Nb2NiAl3", "space_group": "P6_3/mmc", "property": "surface energy and work function", "of": {"face": "(1 0 -1 1)", "terminations": ["half a plane of Nb, with 2 Al at 0.60 Å beneath it as cut", "half a plane of Nb, with NbAl at 0.67 Å beneath it as cut"]}, "method": {"name": "r²SCAN on a slab", "program": "dft", "known_error": "In our r²SCAN tests, work functions were 0.2 eV too low on average and up to 0.7 (37 faces of 16 crystals), and five elements' mean surface energies within 21% of measurement; compounds' are untested."}, "notes": ["The slab has no spin, so any moment that Ni would take up at the face is left out.", "The surface stress is rough: in our test on one face of a metal, it went from 0.8 to 1.9 N/m with the mesh and the thickness.", "The cut leaves half of one plane on each side, and a face that ends in a whole plane can have very different values.", "The cut breaks 29.4 Nb–Al (2.89 to 2.92 Å), 12.0 Nb–Ni (3.01 Å), 8.7 Al–Al (2.55 to 2.58 Å), 6.5 Nb–Nb (2.81 to 3.15 Å) and 6.5 Ni–Al (2.45 Å) bonds per nm², for the two new faces together.", "The slab's two sides differ, so its energy and stress are their means, and any pair of numbers is in the order of the terminations.", "The slab is bare and stoichiometric. A learned potential (PET-OMat) chose its cut and starting positions, from which r²SCAN relaxed it, with its middle held. A reconstruction may have been missed, and no other thickness was tried."], "values": {"mean_surface_energy_J_per_m2": 2.45, "work_function_eV": [4.29, 4.14], "mean_tensile_surface_stress_averaged_over_directions_N_per_m": 1.9, "outer_atoms_move_out_from_slab_middle_A": [{"Nb": -0.31}, {"Nb": -0.33}]}, "structure": {"cell": {"a": 5.127, "c": 7.791}, "sites": [["Nb", "4f", "1/3", "2/3", 0.0699], ["Ni", "2a", 0, 0, 0], ["Al", "6h", 0.8324, 0.6648, 0.25]], "relaxed_in": "r²SCAN", "starting_structure": "a calculated one from the Open Quantum Materials Database", "slab": {"atoms": 72, "thickness_A": 11.6, "surface_cell": {"a": 9.33, "b": 10.25, "gamma": 106.0}}}, "ground_state": {"method": "r²SCAN", "program": "dft", "energy_above_hull_meV_per_atom": 0, "magnetic_order": "none"}, "notes_on_the_results": {"notes": ["Another cut of this face gives 2.44 J/m², as the mean of its two sides.", "Another cut of this face gives 2.51 J/m²."]}, "run_times": {"this_property": ["The learned potential PET-OMat, first guess at the structure, which DFT may not use (12 atoms): 8 s on 4 vCPUs (AMD EPYC).", "The learned potential PET-OMat, screening and relaxations of candidate slabs, 3 runs (at most 112 atoms): from 63 s (1 face) to 1.8 min (12 faces) on 16 vCPUs, summing to 4.0 min.", "r²SCAN relaxation in a fixed cell, 5 runs (cell with vacuum): from 10 s (24 atoms, 64 k-points, 5 steps) to 3.9 min (72 atoms, 16 k-points, 7 steps) on 16 vCPUs, summing to 7.3 min.", "r²SCAN single point, 6 runs: from 21 s (24 atoms, 121 k-points, cell with vacuum) to 2.9 min (72 atoms, 36 k-points, cell with vacuum) on 16 vCPUs (Intel Xeon), summing to 11 min.", "r²SCAN single point, 3 runs (12 atoms): from 23 s (1,089 k-points) to 2.3 min (1,122 k-points) on 4 vCPUs (Intel Xeon), summing to 3.8 min.", "Together these used 6.1 vCPU-hours.", "These runs were for 5 cuts of its faces together."]}}